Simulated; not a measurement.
{"formula": "C13H17BrO5S", "space_group": "P2_1", "property": "Bader charges", "method": {"name": "r²SCAN+rVV10, with Bader's analysis of the density", "program": "our DFT code", "known_error": "In our tests on over 100 crystals, our DFT code's and VASP's mean charges of an element differed by 0.01 e in the median, and by about 0.3 e at most, in perchlorates, where our DFT code's match a calculation with all the electrons."}, "notes": ["Sites are numbered by element in the order of the structure's list, and are given only where an element's atoms differ by 0.05 e or more.", "A Bader charge is not an oxidation state: in a salt it's usually smaller, and in an alloy it also counts how the atoms share the space.", "Our own script averages the atoms' charges, and gives any maximum of the density on a bond between two like atoms of a non-metal or metalloid to those atoms.", "The remaining notes are on the crystal's structure and ground state.", "In a crystal of molecules, the gap in r²SCAN+rVV10 was typically 35 to 45% narrower than by G₀W₀ in our tests."], "structure": {"cell": {"a": 10.219, "b": 6.939, "c": 10.483, "beta": 103.7}, "sites": [["C", "2a", 0.0463, 0, 0.0738], ["C", "2a", 0.0926, 0.9884, 0.209], ["C", "2a", 0.1263, 0.2799, 0.5345], ["C", "2a", 0.1279, 0.93, 0.9952], ["C", "2a", 0.2174, 0.9064, 0.2636], ["C", "2a", 0.2518, 0.8435, 0.0478], ["C", "2a", 0.2593, 0.3766, 0.596], ["C", "2a", 0.2693, 0.5736, 0.5369], ["C", "2a", 0.2958, 0.8321, 0.1834], ["C", "2a", 0.2801, 0.2053, 0.8194], ["C", "2a", 0.2944, 0.3899, 0.7454], ["C", "2a", 0.3704, 0.3416, 0.1717], ["C", "2a", 0.3623, 0.223, 0.9607], ["H", "2a", 0.0304, 0.0434, 0.2712], ["H", "2a", 0.0514, 0.5605, 0.971], ["H", "2a", 0.0453, 0.357, 0.565], ["H", "2a", 0.1076, 0.2874, 0.428], ["H", "2a", 0.1235, 0.13, 0.5647], ["H", "2a", 0.1901, 0.6651, 0.5588], ["H", "2a", 0.2542, 0.9004, 0.3693], ["H", "2a", 0.2286, 0.499, 0.7731], ["H", "2a", 0.2541, 0.5639, 0.4307], ["H", "2a", 0.2984, 0.4048, 0.2207], ["H", "2a", 0.3131, 0.7873, -0.015], ["H", "2a", 0.3179, 0.0807, 0.7755], ["H", "2a", 0.366, 0.6422, 0.5789], ["H", "2a", 0.3919, 0.7656, 0.2266], ["H", "2a", 0.4046, 0.202, 0.2141], ["H", "2a", 0.3972, 0.4443, 0.7796], ["H", "2a", 0.4558, 0.4368, 0.1748], ["O", "2a", 0.0632, 0.4944, 0.2155], ["O", "2a", 0.1376, 0.1808, 0.8111], ["O", "2a", 0.1472, 0.8349, 0.7595], ["O", "2a", 0.2972, 0.3167, 0.0366], ["O", "2a", 0.4765, 0.1626, -0.0055], ["S", "2a", 0.0795, 0.9698, 0.826], ["Br", "2a", 0.4035, 0.2103, 0.5462]], "relaxed_in": "r²SCAN+rVV10", "starting_structure": "a measured one from the Crystallography Open Database"}, "values": {"mean_charges_e": {"C": 0.17, "H": 0.06, "O": -1.27, "S": 3.23, "Br": -0.24}, "charges_of_unlike_sites_e": {"C1": 0.0, "C2": 0.0, "C3": -0.01, "C4": -0.22, "C5": -0.02, "C6": -0.03, "C7": 0.04, "C8": -0.01, "C9": -0.02, "C10": 0.44, "C11": 0.02, "C12": 0.4, "C13": 1.69, "H1": 0.06, "H2": 0.1, "H3": 0.02, "H4": 0.05, "H5": 0.03, "H6": 0.04, "H7": 0.07, "H8": 0.08, "H9": 0.05, "H10": 0.09, "H11": 0.12, "H12": 0.1, "H13": 0.02, "H14": 0.07, "H15": 0.06, "H16": 0.06, "H17": 0.07, "O1": -1.37, "O2": -1.21, "O3": -1.38, "O4": -1.15, "O5": -1.23}, "mean_basin_volumes_Å3": {"C": 9.2, "H": 6.6, "O": 16.3, "S": 5.5, "Br": 37.9}}, "ground_state": {"method": "r²SCAN+rVV10", "program": "our DFT code", "energy_above_hull_meV_per_atom": 203, "magnetic_order": "none"}, "run_times": {"this_property": ["Our DFT code, r²SCAN+rVV10 single point with Bader charges (74 atoms, 54 k-points): 83 s on 16 vCPUs (Intel Xeon)."]}}